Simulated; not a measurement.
{"formula": "V10Co", "space_group": "C2/m", "property": "relaxed structure and formation energy", "method": {"name": "r²SCAN", "program": "dft", "known_error": "On magnetic metals in our tests, it missed measured formation enthalpies by 0.08 eV per atom and volumes by 2% on average. Its competing phases and elements may have used any of our builds. Put on one zero, their energies agreed within 0.13 meV per atom in nine of ten, but about one magnetic run in fifty ended in another state."}, "notes": ["A learned potential took the relaxation's first steps, and DFT finished it. No distortion of lower symmetry was looked for, except any that an order of spins or orbitals brings, so the crystal may be unstable against one.", "The hull is built from a list of measured and predicted phases of these elements, in the same method. Most of those were relaxed by a learned potential and then loosely by DFT, which in a few left the potential's cell as it was.", "In our tests the cohesive energies of 22 transition metals missed by 0.4 eV per atom on average, and a compound carries its elements' errors in proportion.", "The states at the Fermi level are averaged over about 0.1 eV.", "A label such as V1 counts that element's sites, in the structure's order.", "The formation energy is relative to bcc V and ferromagnetic fcc Co (lower in r²SCAN than its usual form).", "Our list of phases has no other structure of this formula, so none was compared.", "r²SCAN puts the magnetic metals Cr, Fe and Co too low in energy beside many of their compounds, so one that has been made can seem unstable, most of all where that element is among its competing phases. In our tests, the formation energies of CoSb, Co₂P, Zr₂Co, HfCo₂, FeGe, FeSi and Cr₃Si lay about 0.1 to 0.2 eV per atom above measured ones, but those of Pt's alloys with Cr or Fe (CrPt₃, FePt, FePt₃ and Fe₃Pt) lay about as far below."], "caution": "Some of these results are doubtful; see the notes after them.", "structure": {"cell": {"a": 12.032, "b": 4.232, "c": 6.393, "beta": 119.26}, "sites": [["V", "4i", 0.0917, 0, 0.4506], ["V", "4i", 0.1821, 0, 0.9109], ["V", "4i", 0.2755, 0, 0.3654], ["V", "4i", 0.3659, 0, 0.8201], ["V", "4i", 0.4528, 0, 0.2742], ["Co", "2a", 0, 0, 0]], "relaxed_in": "r²SCAN", "before_relaxation": {"source": "a guess, made by putting other elements into another crystal's structure, and relaxing or resizing it with learned potentials", "space_group": "C2/m", "cell": {"a": 12.21, "b": 4.171, "c": 6.442, "beta": 120.13}, "sites": [["V", "4i", 0.092, 0, 0.4524], ["V", "4i", 0.181, 0, 0.9103], ["V", "4i", 0.2745, 0, 0.3638], ["V", "4i", 0.3642, 0, 0.8187], ["V", "4i", 0.4541, 0, 0.2735], ["Co", "2a", 0, 0, 0]]}}, "values": {"formation_energy_eV_per_atom": -0.051, "energy_above_hull_meV_per_atom": 8, "cohesive_energy_eV_per_atom": 4.73, "band_gap_eV": 0.0, "states_at_fermi_level_per_eV_per_atom": 1.09, "unenhanced_sommerfeld_coefficient_mJ_per_K2_per_mol_of_atoms": 2.58, "density_g_per_cm3": 6.65, "volume_Å3_per_atom": 12.91, "magnetic_order": "ferrimagnetic", "kind_of_order_is_decided_in_this_method": true, "net_moment_μB_per_formula_unit": 1.23, "dimensions_of_bonding": 3, "is_polar": false, "nearest_neighbours_Å": {"V–V": 2.47, "V–Co": 2.52}, "neighbours": {"V1": "13 V (7 at 2.52 to 2.59 and 6 at 2.93 to 2.97 Å) and 1 Co at 2.53 Å", "V2": "1 Co at 2.52 Å and 13 V (7 at 2.55 to 2.59 and 6 at 2.93 to 2.96 Å)", "V3": "13 V (8 at 2.47 to 2.61 and 5 at 2.94 to 2.97 Å) and 1 Co at 2.98 Å", "V4": "12 V at 2.53 to 2.97 Å and 2 Co at 2.57 Å", "V5": "12 V (8 at 2.47 to 2.59 and 4 at 2.93 to 2.96 Å) and 2 Co at 2.97 Å", "Co": "14 V (8 at 2.52 to 2.57 and 6 at 2.97 to 2.98 Å)"}, "lowest_mixture_of_other_formulas": [{"formula": "V", "share_of_atoms": 0.636}, {"formula": "V3Co", "space_group": "Pm-3n", "share_of_atoms": 0.364, "formation_energy_eV_per_atom": -0.16, "structure_is_from": "the Materials Project"}], "energy_above_that_mixture_meV_per_atom": 8}, "notes_on_the_results": {"notes": ["The relaxed crystal is itself among the listed phases, one built by analogy with a form of V₈Cr₂Co.", "DFT often gives a metal weak moments that the real one lacks, so this one's may not be real."]}, "run_times": {"relaxation_and_ground_state": ["The learned potential PET-OMat, first guess at the structure, which DFT may not use (11 atoms): 11 s on 4 vCPUs (AMD EPYC).", "r²SCAN single point (11 atoms, 72 k-points, spin-polarised): 5.6 min on 4 vCPUs (Intel Xeon).", "r²SCAN relaxation, 5 runs: from 50 s (11 atoms, 648 k-points, 6 steps) to 1.9 min (22 atoms, 324 k-points, spin-polarised, 5 steps) on 16 vCPUs (Intel Xeon), summing to 6.2 min.", "r²SCAN single point (11 atoms, 240 k-points, light settings): 15 s on 4 vCPUs (Intel Xeon).", "r²SCAN single point, 18 runs: from 8 s (11 atoms, 240 k-points, spin-polarised, light settings) to 89 s (22 atoms, 120 k-points, spin-polarised, light settings) on 16 vCPUs, summing to 8.3 min.", "r²SCAN single point with band energies (11 atoms, 648 k-points, bands at 414 k-points, spin-polarised): 1.8 min on 16 vCPUs (Intel Xeon).", "Together these used 4.7 vCPU-hours."]}}